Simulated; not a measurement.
{"step": "Ru(C6H6)(chd)* → Ru(chd)* + C6H6*", "covered_by": "CH3CH(CH2)CH3*, 3 in the cell, or 1.9 a nm²", "abbreviations": {"CH3CH(CH2)CH3": "isobutyl, C4H9", "chd": "1,3-cyclohexadiene, C6H8", "C6H6": "benzene, C6H6"}, "face": "RuAl(100)", "about": "Part of a network of reactions for the thermal atomic layer deposition of RuAl on itself. The slab was cut from the crystal at rev-vdW-DF2's lattice (a = 2.993 Å), and is 8.8 Å thick, with its lowest 57% of atoms held and Al outermost. In rev-vdW-DF2 it had the lowest surface energy of 8 endings of 5 low-index faces that aren't polar, each in its smallest cell, at chemical potentials midway between those of the film's equilibria with its two neighbouring solids. In rev-vdW-DF2's tests of this slab with Cl, CO and an adatom, a finer k-mesh than the energies' moved an energy of adsorption by up to 0.02 eV (0.9%), a wider cell (where the site was the same) by 0.02 eV (0.9%), and more held layers by 0.02 eV (1.2%), where the percentages are of those energies' mean size.", "method": "Plane-wave PAW DFT in our DFT code. rev-vdW-DF2 made the structures and vibrations, from starts that learned potentials proposed, and r²SCAN+rVV10, optB88-vdW and RPBE are single points on those structures. optB88-vdW is close kin to rev-vdW-DF2, so their agreement shows little. RPBE has no dispersion, so it binds large fragments too weakly, to the slab and to each other. A star marks what is adsorbed. Energies are electronic, with no zero-point energy unless they say so. PET-MAD ran with D3 dispersion. The slab is Al72Ru54, with its lowest 72 atoms held, in a cell of 1.61 nm² by 30 Å, with a dipole correction. Its k-mesh is 2×2 shifted for structures and 3×3 for energies, which are extrapolated from a Gaussian smearing of 0.2 eV. Each energy had a search for lower electronic states. rev-vdW-DF2's also tested for a magnet, and the other methods have spin only where it found one. In a bond or a structure the slab's atoms are marked (s) and the layer's (l), and z is from the slab's highest atom under the layer alone. Atoms count as bonded within 1.22 times the sum of their covalent radii plus 0.1 Å, and hollows of different stacking aren't told apart. Wavenumbers are with the slab held still, so by the reduced mass the stretch of a bond to one of its atoms is too low, by up to about half where that atom is much the lighter. The layer is held still too, so the stretch of a heavy atom's bond to one of its light atoms can be several times too low. The layer's copies are spectators, and whatever the equation names is added to them. Every structure has that same count, which stay whole on the slab but are arranged anew, and its energy is taken against the layer alone, as its own search arranged it, which needn't be the lowest way. What is added can squeeze the spectators into the rest of a small cell, which can cost more than on a wide face at this coverage. Only a metal atom that is added, bare or in a complex, may bond to spectators, and not if one of its ligands is their like. Any other bond to one counts as another species, and so as another step. Whether such a layer would form, or last at a process's temperature, isn't tested here. Each reactant and product is at its lowest found, in a cell of its own with the whole layer. But Ru(C6H6)(chd)* was sought by landing the free molecule, so a lower form may lie behind a barrier. A path may pass through such a form, and the values still count from the given one.", "the_layer_alone_in_rev-vdW-DF2": {"copies_by_their_bonds": {"C to 1 Al": 3}}, "search": "The learned potential PET-MAD began 64 scans, and refined the lowest. DFT tried 4 of its lowest paths, and a lower one may exist. Moves between sites, of the spectators too, are taken to be faster than the step.", "known_errors": ["Against 15 barriers of small molecules on Ru, Rh, Ir and NiAl, derived from measurements (three are those of functionals that match molecular beams, one of them RPBE), the mean absolute error was 0.41 eV (46% of the mean size) in rev-vdW-DF2, 0.50 (55%) in r²SCAN+rVV10, 0.35 (39%) in optB88-vdW and 0.16 (18%) in RPBE. On average rev-vdW-DF2 put the 7 from the gas 0.56 eV (77%) too low, the 5 splittings on the surface 0.29 eV (31%) too low and the 3 recombinations 0.28 eV (22%) too high. In rev-vdW-DF2, 29 differences between them of over 0.2 eV (0.87 on average) were 58% off, and 86% had the right sign. So rev-vdW-DF2 missed our pass mark (0.2 eV and 25%, with differences under 50% off and 85% right in sign). RPBE met it. Trends between faces are barely tested. No measured case had a halogen, a precursor or a large ligand, or was on Mo or a silicide.", "In all 26 whole reactions that were checked against tabulated enthalpies (of metal halides, carbonyls and RuO₄), all four methods put the way from the gaseous precursor to the film too far uphill, by a mean 1.6 to 1.9 eV a molecule (47% to 57% of the mean size). Their spread doesn't show this error, and how it's shared among the steps is unknown.", "That check is of clean faces. Among spectators only two values were checked, water's binding among O on Ru and CO's barrier to burning among O on Rh (with 0.44 of a layer, against the measured 0.5), and the mean absolute error was 0.18 eV (20% of the mean size) in rev-vdW-DF2, 0.33 (37%) in r²SCAN+rVV10, 0.18 (21%) in optB88-vdW and 0.27 (30%) in RPBE. These are too few for a pass.", "A lower arrangement may exist. A fragment that is no step's reactant has seldom had such a start.", "Of 161 random states and tops on covered faces, a search twice as long from another seed found one lower by over 0.1 eV for 29 (18%), by 1.12 eV at most, and only a higher one for 25. It found one for 1 of the 2 that had none.", "In 14 random cases with no spin in the narrower cells, VASP's r²SCAN+rVV10 gave the saddles' heights over their two ends within 0.008 eV of this program's on average (1.0% of their mean size), and 0.04 eV at worst."], "outcome": "On the lowest proposed path DFT couldn't converge this step's saddle, so the barrier is only an estimate, which may be too high or too low. The top is no stationary point: DFT relaxed it with its reacting coordinates held where PET-MAD's path was highest, and with springs on any other bond within the adsorbate that was about to part. Its distances from the slab were held too, as a first relaxation slid away from that point or was otherwise unsound. ", "in_rev-vdW-DF2": {"apart": {"Ru(C6H6)(chd)*": "C to 1 Al (×3)"}, "at_the_top": {"bonds_to_the_slab_Å": {"C18–Al(s)": [2.38], "C20–Al(s)": [2.09], "C26–Al(s)": [2.15]}, "own_bonds_Å": {"Ru1–C2": 2.09, "Ru1–C4": 2.13, "C2–C4": 1.44, "Ru1–C6": 2.12, "C4–C6": 1.42, "C6–C8": 1.52, "C8–C11": 1.54, "Ru1–C14": 2.08, "C2–C14": 1.44, "C11–C14": 1.51, "Ru1–C18": 2.46, "C16–C18": 1.37, "Ru1–H19": 1.9, "C18–H19": 1.14, "C18–C20": 1.5, "C20–C22": 1.49, "C22–C24": 1.37, "C16–C26": 1.45, "C24–C26": 1.48}, "bader_charge_e": -1.52, "bader_charges_e": {"Ru1": 0.3, "C2": -0.1, "C4": -0.11, "C6": -0.09, "C8": 0.05, "C11": 0.05, "C14": -0.07, "C16": -0.08, "C18": -0.32, "C20": -0.49, "C22": -0.14, "C24": -0.16, "C26": -0.44}, "work_function_eV": {"the_layer_alone": 3.75, "with_it": 3.59}, "wavenumbers_cm-1": "60i 17i 39 48 55 70 84 98 111 145 210 233 265 280 377 390 429 438 459 503 521 562 573 575 589 630 721 747 772 789 805 821 836 846 852 860 874 886 903 908 956 969 976 993 1000 1037 1046 1097 1122 1139 1159 1217 1223 1248 1282 1295 1304 1311 1350 1380 1403 1413 1438 1443 1467 1485 1539 2484 2650 2882 2897 2946 2965 2991 3006 3027 3049 3058 3072 3074 3084", "to_the_nearest_spectators_Å": ["H5–H(l) 1.89", "H15–H(l) 2.04", "H23–H(l) 2.74"]}}, "notes": ["Ru(C6H6)(chd)* is bound differently on the clean face (no bond to the slab), so the two faces' values are of unlike states.", "The clean face's top is no saddle.", "In RPBE the reactant lies above the free molecule at this structure, so barriers and rates from that state mean little there."], "run_times": ["a search for a fragment's layers with the learned potential PET-MAD (269 atoms): 10,760 s on 16 vCPUs (AMD EPYC).", "anneals by molecular dynamics, and relaxations with a learned potential, and not DFT (165 atoms): 103 s on one shared H100.", "relaxations with a learned potential, and not DFT (165 atoms): 2 s on one shared H100.", "rev-vdW-DF2 relaxation of a slab in our DFT code, 4 runs (165 atoms): 365 to 1,271 s each on 16 vCPUs (AMD EPYC, Intel Xeon).", "rev-vdW-DF2 single point on a slab in our DFT code, with a search for lower electronic states, 4 runs (165 to 192 atoms): 59 to 594 s each on 16 vCPUs (AMD EPYC, Intel Xeon).", "a search for a fragment's poses with the learned potential PET-MAD (153 atoms): 1,210 s on 16 vCPUs (AMD EPYC).", "a search for a step's saddles with the learned potential PET-MAD, 2 runs (153 to 192 atoms): 7,087 to 11,549 s each on 16 vCPUs (AMD EPYC, Intel Xeon).", "a search for a fragment's poses among spectators with the learned potential PET-MAD (192 atoms): 662 s on 16 vCPUs (AMD EPYC).", "rev-vdW-DF2 search for a saddle and its ends in our DFT code, with the learned potential PET-MAD choosing the steps (192 atoms): 8,197 s on 16 vCPUs (AMD EPYC).", "r²SCAN+rVV10 single point on a slab in our DFT code, with a search for lower electronic states, 2 runs (165 to 192 atoms): 308 to 603 s each on 16 vCPUs (AMD EPYC, Intel Xeon).", "optB88-vdW single point on a slab in our DFT code, with a search for lower electronic states, 2 runs (165 to 192 atoms): 137 to 172 s each on 16 vCPUs (AMD EPYC, Intel Xeon).", "RPBE single point on a slab in our DFT code, with a search for lower electronic states, 2 runs (165 to 192 atoms): 89 to 91 s each on 16 vCPUs (AMD EPYC).", "rev-vdW-DF2 relaxation of a held top in our DFT code, with the learned potential PET-MAD choosing the steps (192 atoms): 254 s on 16 vCPUs (Intel Xeon).", "rev-vdW-DF2 force constants of an adsorbate by finite differences in our DFT code, 5 runs (192 atoms): 901 to 1,744 s each on 16 vCPUs (AMD EPYC, Intel Xeon)."]}